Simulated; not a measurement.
{"formula": "SrGa2Si2", "space_group": "I4/mmm", "property": "optical response and colour of a metal", "method": {"name": "r²SCAN", "program": "dft", "known_error": "In our tests on 21 metals, its reflectance near 633 nm missed the measured one by 4 percentage points in the median, but by 19 to 28 in copper, TiN and AuAl₂, and in an earlier test by 38 in VN."}, "notes": ["The spectrum is that of independent particles, without local fields or spin–orbit coupling. The free electrons' damping isn't calculated, but taken as 0.1 eV. The transitions between bands are smeared by 0.1 eV, and their lifetimes, which would smooth peaks and dips, are left out.", "A reflectance is a flat surface's at normal incidence, and the colour is that of its mirror reflection in daylight. They and ε are means over polarisations. The film is free-standing and has that mean ε, and the sunlight is AM1.5G. The sphere is far smaller than the wavelength, and a value for a range is a mean over photon energy. The dip is the lowest clear local minimum from 390 to 750 nm, and its place is only rough.", "The lowest plasmon is taken as the first energy at which ε₁ rises through zero with an ε₂ under 2, or under 5 if that zero is sharp. The strongest peak of energy loss can lie far higher. Over 8 eV ε₁ often grazes zero, so the plasmon can be many eV wide, and another zero could have counted. Its energy hasn't been tested against measurement."], "caution": "The crystal's structure or ground state is in some doubt; see the notes after the results.", "structure": {"cell": {"a": 4.648, "c": 9.441}, "sites": [["Sr", "2a", 0, 0, 0], ["Ga", "4d", 0, 0.5, 0.25], ["Si", "4e", 0, 0, 0.3717]], "relaxed_in": "r²SCAN", "starting_structure": "a calculated one from the Alexandria database"}, "values": {"unscreened_plasma_energy_of_free_electrons_eV": 6.38, "least_unscreened_plasma_energy_over_polarisations_eV": 2.6, "polarisation_of_plasmon_and_onset": "across c", "lowest_plasmon_eV": 13.8, "interband_onset_eV": null, "reflectance_percent": {"450 nm": 57, "550 nm": 55, "633 nm": 57, "650 nm": 58}, "permittivity_at_633_nm": {"ε1": 3.4, "ε2": 20}, "dip_in_reflectance": {"wavelength_nm": 520, "reflectance_percent": 54}, "interband_ε2": {"0.5 eV": 13, "0.75 eV": 6.6, "1 eV": 9.0, "1.25 eV": 21, "1.5 eV": 21, "2 eV": 20, "3 eV": 27, "5 eV": 6.9}, "colour_CIELAB": {"L*": 79, "a*": 2, "b*": -2, "C*": 3}, "sunlight_absorbed_by_an_opaque_piece_percent": 39, "daylight_through_a_10_nm_film_percent": 23, "width_of_hyperbolic_range_eV": 0.37, "absorption_of_a_small_sphere_in_water_um2_per_um3": {"400 to 700 nm": 10, "700 to 1350 nm": 3.7}, "mean_interband_ε2_from_800_to_2500_nm": 14}, "ground_state": {"method": "r²SCAN", "program": "dft", "energy_above_hull_meV_per_atom": 130, "magnetic_order": "none"}, "notes_on_the_results": {"notes": ["The free electrons' plasma energy is 6.38 eV (7.6 across c and 2.6 along c). The plasmon is given for light polarised across c, where the crystal conducts best. With the transitions between bands, the lowest plasmon lies at 13.80 eV, where that polarisation's ε₁ rises through zero and ε₂, with the free electrons' part, is 0.14.", "Up to 8 eV, the mean ε₂ of the transitions between bands has local peaks of 21 at 1.4 eV and 27 at 3.0 eV. For light polarised across c, the ε₂ of the transitions between bands is already over 1 at 0.3 eV, the lowest energy that is looked at, so no onset is given. A clear window, in which it stays under 1 just above the plasmon, is looked for only where the plasmon lies under 5 eV.", "At 633 nm, by axis, ε is −6.3 + 20i across c and 23 + 20i along c. Depending on the polarisation, it reflects 61% across c and 50% along c, a contrast of 10 points by the unrounded values.", "The absorption of a small sphere of it in water has no strong, clear peak between 0.5 and 5 eV, but rises to 64 μm² per μm³ by 5 eV. The sphere's plasmon needs ε₁ near −3.5 and a small ε₂.", "From 0.67 eV to 1.04 eV the crystal is hyperbolic: ε₁ is negative for one polarisation and positive for another, and in both larger in size than ε₂. The loss matters least at 0.83 eV, where ε is −58 + 18i across c and 13 + 4.0i along c. Its lower end is set by the positive ε₁, and just beyond it ε is 4.8 + 4.9i along c. Its upper end is set by the negative ε₁, and just beyond it ε is −19 + 20i across c.", "The remaining notes are on the crystal's structure and ground state.", "Another structure of this formula, one built by analogy with a form of SrAl₂Si₂, in space group P-3m1, lies 15 meV per atom below the crystal."]}, "run_times": {"this_property": ["r²SCAN single point with independent-particle optics (5 atoms, 600 k-points, 59 bands, k·p interpolation between the k-points): 42 s on 4 vCPUs (Intel Xeon)."]}}